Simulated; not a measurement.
{"formula": "MgGaAl3", "space_group": "P2_1/m", "property": "relaxed structure and formation energy", "method": {"name": "r²SCAN", "program": "dft", "known_error": "On alloys and other crystals with few anions or none in our tests, it missed measured formation enthalpies by 0.05 eV per atom and volumes by 1.5% on average. Its competing phases and elements may have used any of our builds. Put on one zero, their energies agreed within 0.13 meV per atom in nine of ten, but about one magnetic run in fifty ended in another state."}, "notes": ["A learned potential took the relaxation's first steps, and DFT finished it. No distortion of lower symmetry was looked for, except any that an order of spins or orbitals brings, so the crystal may be unstable against one.", "The hull is built from a list of measured and predicted phases of these elements, in the same method. Most of those were relaxed by a learned potential and then loosely by DFT, which in a few left the potential's cell as it was.", "The states at the Fermi level are averaged over about 0.1 eV.", "A label such as Al1 counts that element's sites, in the structure's order.", "The formation energy is relative to hcp Mg, α-Ga and fcc Al.", "Our list of phases has no other structure of this formula, so none was compared."], "structure": {"cell": {"a": 5.46, "b": 5.466, "c": 6.149, "beta": 98.96}, "sites": [["Mg", "2e", 0.1417, 0.25, 0.1849], ["Ga", "2e", 0.9184, 0.25, 0.7115], ["Al", "2e", 0.5974, 0.25, 0.9801], ["Al", "4f", 0.3152, 0.0008, 0.6346]], "relaxed_in": "r²SCAN", "before_relaxation": {"source": "a calculated one from the Alexandria database", "space_group": "P2_1/c", "cell": {"a": 7.553, "b": 5.596, "c": 10.906, "beta": 126.16}, "sites": [["Mg", "4e", 0.1913, 0.2443, 0.0278], ["Ga", "4e", 0.2838, 0.7441, 0.103], ["Al", "4e", 0.0169, 0.7446, 0.304], ["Al", "4e", 0.3672, 0.5065, 0.8431], ["Al", "4e", 0.3681, 0.0053, 0.843]]}}, "values": {"formation_energy_eV_per_atom": 0.041, "energy_above_hull_meV_per_atom": 112, "cohesive_energy_eV_per_atom": 3.02, "band_gap_eV": 0.0, "states_at_fermi_level_per_eV_per_atom": 0.35, "unenhanced_sommerfeld_coefficient_mJ_per_K2_per_mol_of_atoms": 0.82, "density_g_per_cm3": 3.21, "volume_Å3_per_atom": 18.13, "magnetic_order": "none", "dimensions_of_bonding": 3, "is_polar": false, "nearest_neighbours_Å": {"Ga–Al": 2.59, "Mg–Ga": 2.84}, "neighbours": {"Mg": "3 Ga (2 at 2.84 and 1 at 2.98 Å) and 10 Al at 2.96 to 3.31 Å", "Ga": "5 Al (1 at 2.59, 2 at 2.66 and 2 at 2.68 Å) and 3 Mg (2 at 2.84 and 1 at 2.98 Å)", "Al1": "1 Ga at 2.59 Å, 6 Al (2 at 2.71, 2 at 2.78 and 2 at 2.96 Å) and 4 Mg (1 at 2.96, 1 at 3.04 and 2 at 3.31 Å)", "Al2": "2 Ga at 2.66 and 2.68 Å, 5 Al at 2.71 to 2.80 Å and 3 Mg (1 at 3.10, 1 at 3.19 and 1 at 3.30 Å)"}, "shortest_distances_of_other_pairs_Å": {"Mg–Mg": 3.73, "Ga–Ga": 3.97}, "lowest_mixture_of_other_formulas": [{"formula": "MgGaAl", "space_group": "Pnma", "share_of_atoms": 0.6, "formation_energy_eV_per_atom": -0.119, "structure_is_from": "Alexandria"}, {"formula": "Al", "share_of_atoms": 0.4}], "energy_above_that_mixture_meV_per_atom": 112}, "notes_on_the_results": {"notes": ["The crystal's relaxation began in space group P2_1/c with 20 atoms in the primitive cell, and ended within 0.03 Å of the higher symmetry of space group P2_1/m.", "No moments survive from a start with parallel spins."]}, "run_times": {"relaxation_and_ground_state": ["The learned potential PET-MAD, first guess at the structure, which DFT may not use (20 atoms): 12 s on 4 vCPUs (AMD EPYC).", "r²SCAN single point, 3 runs: from 5 s (10 atoms, 168 k-points, light settings) to 31 s (20 atoms, 32 k-points, spin-polarised) on 4 vCPUs, summing to 52 s.", "r²SCAN single point, 4 runs: from 4 s (20 atoms, 96 k-points, light settings) to 12 s (20 atoms, 96 k-points, spin-polarised, light settings) on 16 vCPUs (AMD EPYC), summing to 29 s.", "r²SCAN relaxation, 4 runs: from 9 s (10 atoms, 210 k-points, 6 steps) to 19 s (20 atoms, 240 k-points, 5 steps) on 16 vCPUs (AMD EPYC), summing to 60 s.", "r²SCAN single point with band energies (10 atoms, 252 k-points, bands at 346 k-points): 9 s on 16 vCPUs (AMD EPYC).", "Together these used 30 vCPU-minutes."]}}